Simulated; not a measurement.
{"formula": "LaPdGeSi2", "space_group": "I4mm", "property": "plasma frequency and Fermi velocity", "method": {"name": "r²SCAN", "program": "The DFT code and BoltzTraP2 26.3.1", "known_error": "In our tests on 28 metals, its plasma frequencies missed the measured ones by 13% in the median and were mostly too high, most of all in the magnets Fe and FeSn, at 1.7 and 2.6 times the measured."}, "notes": ["BoltzTraP2 interpolated the bands from 180 irreducible k-points. The sums over the Fermi surface are at 300 K, without spin–orbit coupling. The plasma frequency is Drude's, unscreened. All electrons are taken to have one mean free path λ, which isn't calculated. Correlations that make electrons heavier are left out."], "structure": {"cell": {"a": 4.405, "c": 9.837}, "sites": [["La", "2a", 0, 0, 0], ["Pd", "2a", 0, 0, 0.3426], ["Ge", "2a", 0, 0, 0.599], ["Si", "4b", 0, 0.5, 0.2398]], "relaxed_in": "r²SCAN", "starting_structure": "a calculated one from the Open Quantum Materials Database"}, "values": {"plasma_frequency_eV": 4.7, "rms_fermi_velocity_1e5_m_per_s": 8.61, "resistivity_times_mean_free_path_1e-16_ohm_m2": 19.9, "lowest_plasma_frequency_eV": 2.58, "highest_plasma_frequency_eV": 5.46, "resistivity_times_mean_free_path_along_best_axis_1e-16_ohm_m2": 15.2, "resistivity_times_mean_free_path_along_worst_axis_1e-16_ohm_m2": 51.2}, "ground_state": {"method": "r²SCAN", "program": "dft", "energy_above_hull_meV_per_atom": 37, "magnetic_order": "none"}, "notes_on_the_results": {"notes": ["The plasma frequency is 5.46 eV in the ab plane and 2.58 along c, with a root mean square of 4.70. On their own k-mesh, these sums have 0.22 states per eV and atom at the Fermi level.", "The resistivity times λ is 15.2 × 10⁻¹⁶ Ω m² in the ab plane and 51.2 along c, with a harmonic mean of 19.9."]}, "run_times": {"this_property": ["r²SCAN single point with band energies, 3 runs (5 atoms, 512 k-points): from 15 s (bands at 89 k-points) to 37 s (bands at 320 k-points) on 4 vCPUs, summing to 70 s.", "BoltzTraP2, band interpolation and Boltzmann transport, 2 runs (5 atoms): 8 s (4 bands, 89 irreducible k-points) and 9 s (5 bands, 180 irreducible k-points) on 4 vCPUs (AMD EPYC).", "Together these used 5.8 vCPU-minutes."]}}